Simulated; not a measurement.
{"formula": "C2H9AsN4O4S", "space_group": "P-1", "property": "refractive index and optical absorption", "method": {"name": "r²SCAN+rVV10 by independent particles, moved to HSE06's gap, without excitons, local fields, phonons or spin–orbit coupling", "program": "dft", "known_error": "In our tests on three crystals of molecules or rare-gas atoms the refractive index was 6 to 9% too high, partly because their relaxed cells are denser than the measured ones."}, "notes": ["Local fields, which are strong in a molecule or a molecular ion, would lower the index most along its bonds, and can halve the birefringence, though they hardly changed a carbonate's.", "The onsets rest on HSE06's gap, which is too narrow in such crystals, and leave out excitons, which lower a real edge and so take back much of that error, or reverse it. In our two tests, that gap lay 0.3 and 0.4 eV above the measured edge of absorption.", "Coordinates of k are in the reciprocal axes of the conventional cell.", "The remaining notes are on the crystal's structure and ground state.", "In a crystal of molecules, the gap in r²SCAN+rVV10 was typically 35 to 45% narrower than by G₀W₀ in our tests."], "structure": {"cell": {"a": 4.761, "b": 8.318, "c": 10.838, "alpha": 91.81, "beta": 88.25, "gamma": 91.73}, "sites": [["C", "2i", 0.097, 0.138, 0.2648], ["C", "2i", 0.1637, 0.6482, 0.6191], ["H", "2i", 0.0175, 0.9001, 0.2857], ["H", "2i", 0.1524, 0.3764, 0.2476], ["H", "2i", 0.0987, 0.4238, 0.6932], ["H", "2i", 0.1432, 0.9647, 0.6033], ["H", "2i", 0.33, 0.5842, 0.9027], ["H", "2i", 0.3333, 0.4345, 0.5681], ["H", "2i", 0.3283, 0.2144, 0.1164], ["H", "2i", 0.2914, 0.2316, 0.8684], ["H", "2i", 0.3555, 0.0107, 0.1457], ["As", "2i", 0.2641, 0.6539, 0.1021], ["O", "2i", 0.0102, 0.2787, 0.8156], ["O", "2i", 0.1712, 0.6396, 0.9497], ["O", "2i", 0.3922, 0.4862, 0.1544], ["O", "2i", 0.4781, 0.1936, 0.8983], ["N", "2i", 0.0084, 0.9868, 0.6765], ["N", "2i", 0.0349, 0.2925, 0.2975], ["N", "2i", 0.1882, 0.4907, 0.6238], ["N", "2i", 0.2768, 0.12, 0.1696], ["S", "2i", 0.3534, 0.7599, 0.5171]], "relaxed_in": "r²SCAN+rVV10", "starting_structure": "a measured one from the Crystallography Open Database"}, "values": {"refractive_index_at_long_wavelengths": 1.7, "electronic_permittivity": 2.9, "refractive_index_at_589_nm": 1.74, "refractive_index_at_589_nm_by_polarisation": {"at 44° from a": 1.56, "at 32° from b": 1.8, "at 48° from c": 1.84}, "birefringence_at_long_wavelengths": 0.253, "birefringence_at_589_nm": 0.283, "abbe_number": 29, "onset_of_direct_absorption_at_1_per_μm_eV": 4.6, "onset_above_band_gap_eV": 0.07, "onset_of_direct_absorption_at_10_per_μm_eV": 4.64, "direct_absorption_at_589_nm_per_μm": 0, "efficiency_of_an_ideal_solar_cell_0.5_μm_thick_by_direct_absorption_percent": 0.0}, "ground_state": {"method": "r²SCAN+rVV10", "program": "dft", "energy_above_hull_meV_per_atom": 94, "magnetic_order": "none"}, "notes_on_the_results": {"notes": ["Every transition is moved up by 0.83 eV, which makes the least direct gap 4.60 eV, as in HSE06. The band gap in HSE06 is 4.53 eV, and without phonons nothing is absorbed between the two.", "The transition across r²SCAN+rVV10's least direct gap, at a point near k = (0.37, 0.21, 0.46), is weak: its Kane energy 2|p|²/m is 0.36 eV, as a mean over polarisations. The first transition at that point whose mean Kane energy is 1 eV or more lies 1.20 eV higher. But absorption is strong just above that gap, so the transition across the least direct gap doesn't describe the edge.", "Some polarisation reaches 1 per μm at 4.60 eV, and at 4.82 eV all of them do, a spread of 0.22 eV. The first polarisation lies at 44° from b and the last at 36° from c, 84° apart.", "Up to 12 eV, the mean ε₂, smoothed by 0.1 eV, has 5 peaks, of which the lowest in energy and the most prominent are 1.7 at 5.1 eV, 2.5 at 6.2 eV, 2.3 at 8.2 eV and 2.6 at 10.9 eV.", "The remaining notes are on the crystal's structure and ground state.", "Its volume ends 5% smaller than in the measured structure from which it began. The calculation leaves out thermal and zero-point expansion."]}, "run_times": {"this_property": ["HSE06 single point with band energies (42 atoms, 16 k-points, bands at 6 k-points): 41 s on 16 vCPUs (Intel Xeon).", "r²SCAN+rVV10 single point with independent-particle optics (42 atoms, 48 k-points, 12-point k-mesh for the optics, 185 bands, k·p interpolation between the k-points): 54 s on 16 vCPUs (Intel Xeon).", "r²SCAN+rVV10 single point with independent-particle optics (42 atoms, 48 k-points, 1 k-point for the optics, 65 empty bands): 27 s on 16 vCPUs (Intel Xeon).", "Together these used 33 vCPU-minutes."]}}